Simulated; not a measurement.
{"formula": "Tl2Cu3AcF12", "space_group": "R-3m", "property": "band gap", "method": {"name": "HSE06, without phonons or spin–orbit coupling", "program": "dft", "known_error": "In our tests HSE06 and r²SCAN disagreed on which magnets are half-metals, as on Co₂MnSi and Co₂FeSi, and we have no test of one spin's gap against measurement."}, "notes": ["HSE06 exaggerates a metal's splitting of the spins, and can make a half-metal of one that really has no such gap, or no moments.", "The calculation keeps the crystal's symmetry, so it could miss a gap that needs orbitals or charges to order, or atoms to pair.", "The remaining notes are on the crystal's structure and ground state.", "Without a U, r²SCAN can turn an insulating oxide or halide with moments into a metal.", "r²SCAN can give a metal moments that are too large, or that the real one lacks, and can choose the wrong order."], "caution": "The crystal's structure or ground state is in some doubt; see the notes after the results.", "structure": {"cell": {"a": 7.614, "c": 16.043}, "sites": [["Tl", "6c", 0, 0, 0.3897], ["Cu", "9d", 0.5, 0, 0.5], ["Ac", "3a", 0, 0, 0], ["F", "18h", 0.1189, 0.8811, 0.1404], ["F", "18h", 0.146, 0.854, 0.7173]], "relaxed_in": "r²SCAN", "starting_structure": "a calculated one from the Alexandria database"}, "values": {"band_gap_eV": 0.0, "gap_of_one_spin_eV": 6.19}, "ground_state": {"method": "r²SCAN", "program": "dft", "energy_above_hull_meV_per_atom": 32, "band_gap_eV": 0.0, "band_gap_with_spin_orbit_eV": 0.0, "magnetic_order": "ferromagnetic", "kind_of_order_is_decided_in_this_method": false}, "notes_on_the_results": {"notes": ["The bands touch, cross or nearly do, so any gap is under 0.05 eV.", "The band edges aren't followed once the gap has closed, so how far the bands overlap or have crossed is unknown.", "It is a half-metal in HSE06: the majority spin has a gap of 6.19 eV, with the Fermi level about 0.5 eV above the gap's lower edge.", "In r²SCAN it is a half-metal too.", "The remaining notes are on the crystal's structure and ground state.", "The magnetic order is undecided, since the lowest states are too close to rank with confidence."]}, "run_times": {"this_property": ["HSE06 single point with band energies, 2 runs (18 atoms, 3×3×3 k-mesh, bands at 5 k-points, spin-polarised): 60 to 64 s each on 32 vCPUs (Intel Xeon).", "PBEsol+U single point, 2 runs (18 atoms, 16 k-points, spin-polarised): 15 to 20 s each on 4 vCPUs (Intel Xeon).", "PBEsol+U search for the lowest filling of the orbitals (18 atoms, 16 k-points, spin-polarised, light settings): 25 s on 4 vCPUs (Intel Xeon).", "Together these used 70 vCPU-minutes."]}}